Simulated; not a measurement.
{"formula": "Pb2O3", "space_group": "P2_1/c", "property": "the gap and the moments in a hybrid functional", "method": {"name": "a hybrid functional, starting from the crystal as relaxed in r²SCAN", "program": "dft", "settings": {"hybrid": "B3LYP"}, "run_in": "B3LYP", "as_run": ["The DFT code calculated the crystal as relaxed in r²SCAN, with no atom moved, in B3LYP, which has 20% exact exchange at every range, with parameters fitted to molecules."], "in_general": "Bands and any moments are made self-consistent in the hybrid from the ground state's magnetic order, with atoms held and without spin–orbit coupling. The less a crystal screens, the more exact exchange it needs. In our tests against 125 nonmagnetic solids' measured gaps, HSE06 was mostly nearer where PBE0 gave under 5 eV, which averaged 0.5 too wide. PBE0 was nearer above. Beyond 6.5 eV both fell short. The DFT code gives the levels and the moments, and our own scripts find the band edges among them.", "caveats": ["Spin–orbit coupling, which is left out, may narrow this gap. In our tests on 186 insulators with lead, pooled over methods from PBE and r²SCAN to hybrids and G₀W₀, it took 0.3 eV off the gap in the median, and up to 1.4."]}, "notes": ["The DFT code calculated the crystal as relaxed in r²SCAN, with no atom moved, in B3LYP, which has 20% exact exchange at every range, with parameters fitted to molecules."], "structure": {"cell": {"a": 7.601, "b": 5.673, "c": 7.879, "beta": 113.02}, "sites": [["Pb", "4e", 0.0871, 0.2457, 0.1165], ["Pb", "4e", 0.3876, 0.7423, 0.8499], ["O", "4e", 0.0629, 0.0697, 0.3584], ["O", "4e", 0.1907, 0.5899, 0.551], ["O", "4e", 0.3677, 0.1272, 0.7621]], "relaxed_in": "r²SCAN", "starting_structure": "a calculated one from the Materials Project"}, "values": {"band_gap_by_B3LYP_in_eV": 2.4}, "notes_on_the_results": {"notes": ["Band gap (B3LYP): 2.40 eV, indirect, from a point near k = (0, 0.2, 0) to the zone-boundary point k = (0.5, 0, 0). The least direct gap is 2.56 eV, at the zone-boundary point k = (0.5, 0, 0). Spin–orbit coupling, which is left out, may narrow this gap. In our tests on 186 insulators with lead, pooled over methods from PBE and r²SCAN to hybrids and G₀W₀, it took 0.3 eV off the gap in the median, and up to 1.4. r²SCAN's own gap is 1.41 eV, and its least direct gap is 1.53 eV. Here k is in the reciprocal axes of the conventional cell."]}, "run_times": {"this_calculation": ["B3LYP single point with band energies (20 atoms, 75 k-points, bands at 8 k-points): 51 s on 16 vCPUs (AMD EPYC)."]}}